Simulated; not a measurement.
{"formula": "Cs2PbCoBr6", "space_group": "C2/m", "property": "Bader charges", "method": {"name": "r²SCAN+U+rVV10 (U = 2.3 eV on Co), with Bader's analysis of the density", "program": "our DFT code", "known_error": "In our tests on over 100 crystals, our DFT code's and VASP's mean charges of an element differed by 0.01 e in the median, and by about 0.3 e at most, in perchlorates, where our DFT code's match a calculation with all the electrons."}, "notes": ["A Bader charge is not an oxidation state: in a salt it's usually smaller, and in an alloy it also counts how the atoms share the space.", "Our own script averages the atoms' charges, and gives any maximum of the density on a bond between two like atoms of a non-metal or metalloid to those atoms.", "The values leave out spin–orbit coupling.", "The remaining notes are on the crystal's structure and ground state.", "In our tests on five chlorides and bromides, the gap in r²SCAN with a U was up to 1.5 eV too narrow.", "r²SCAN+U+rVV10 can choose the wrong magnetic order, or give one to a crystal that really has none.", "With a U, an order of the d orbitals can distort a crystal far more than it really does."], "values": {"mean_charges_e": {"Cs": 0.86, "Pb": 1.15, "Co": 1.13, "Br": -0.67}, "mean_basin_volumes_Å3": {"Cs": 40.3, "Pb": 24.6, "Co": 11.9, "Br": 38.3}}, "structure": {"cell": {"a": 13.145, "b": 7.625, "c": 7.029, "beta": 95.8}, "sites": [["Cs", "4i", 0.3292, 0, 0.2628], ["Pb", "2a", 0, 0, 0], ["Co", "2c", 0, 0, 0.5], ["Br", "4i", 0.1696, 0, 0.7503], ["Br", "8j", 0.0817, 0.2474, 0.3048]], "relaxed_in": "r²SCAN+U+rVV10 (U = 2.3 eV on Co)", "starting_structure": "a calculated one from the Alexandria database"}, "ground_state": {"method": "r²SCAN+U+rVV10", "program": "our DFT code", "energy_above_hull_meV_per_atom": 40, "magnetic_order": "antiferromagnetic"}, "notes_on_the_results": {"notes": ["The remaining notes are on the crystal's structure and ground state.", "The crystal's relaxation began in space group P-3m1 with 10 atoms in the primitive cell, and didn't keep that symmetry.", "The spins lie 7.0 Å or more apart and hardly couple, so they would be paramagnetic at all but the lowest temperatures."]}, "run_times": {"this_property": ["Our DFT code, r²SCAN+U+rVV10 single point with Bader charges (20 atoms, 72 k-points, spin-polarised): 95 s on 16 vCPUs (Intel Xeon)."]}}